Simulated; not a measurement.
{"formula": "AgIn3P2Te2", "space_group": "P-4m2", "property": "point defect", "of": {"defect": "Ag on In's site", "site": ["In", "1d", 0, 0, 0.5]}, "method": {"name": "r²SCAN+rVV10 supercell at one k-point, searched from several starting structures in PBEsol, corrected for its size, and set against HSE06's band edges", "program": "VASP 6.6.1, with our DFT code for the band edges and the permittivity, and pydefect 0.10.1 for the correction", "known_error": "This sort of defect wasn't checked systematically, but donors' levels deeper than 0.1 eV were 0.4 eV from measured ones on average, and anion vacancies' 0.6 eV; formation energies were 0.5 eV off for Schottky and Frenkel pairs, nearly all in halides, and a like calculation of neutral oxygen vacancies was 0.8 eV off."}, "notes": ["Charges from 0 to −4 were calculated, in a supercell of 48 atoms whose images lie 9.6 Å apart. There, at one mean-value k-point, away from Γ, VASP relaxed 18 defect structures with PBEsol, and then, with r²SCAN+rVV10, the best at each charge that the defect held. A relaxation stops, often at its first step in the second functional, once it is predicted to gain under 4 meV more in the first or 8 meV in the second, and that gain is counted. One that runs out of steps may have up to 50 meV left. The size correction (after Kumagai and Oba) uses a static permittivity of 11.1 to 11.6 by axis, from our DFT code's perturbation theory with r²SCAN. That functional gives this crystal a direct gap of only 0.35 eV, so the permittivity is a rough one, from a coarse k-mesh that avoids the points of high symmetry. Of two sites it is on the one that is lowest at a charge of −2, by 0.17 eV in PBEsol. Its other charges were started only there, and on another site its levels may differ.", "Each charge's spin was chosen at a k-point that splits degenerate levels, and in PBEsol unless another came close there, so a higher one may be the true one. Only the nearest neighbours are listed, so longer bonds may be left out.", "The remaining notes are on the crystal's structure and ground state.", "The ground state's two gaps alone don't show whether spin–orbit coupling has inverted the bands.", "r²SCAN+rVV10 puts Cu's and Ag's filled d levels too high, so such a compound's gap is typically 0.6 to 1.1 eV too narrow, and can close.", "With spin–orbit coupling a gap in r²SCAN+rVV10 is usually too narrow, unless the bands are inverted, so it needn't be nearer the real one than the gap without."], "caution": "Some of these results are doubtful; see the notes after them.", "structure": {"cell": {"a": 4.301, "c": 12.629}, "sites": [["Ag", "1a", 0, 0, 0], ["In", "1d", 0, 0, 0.5], ["In", "2f", 0.5, 0.5, 0.2755], ["P", "2g", 0, 0.5, 0.3877], ["Te", "2g", 0, 0.5, 0.8642]], "relaxed_in": "r²SCAN+rVV10", "starting_structure": "a calculated one, made by putting other elements into a structure from the Materials Project or the Crystallography Open Database and relaxing it with the learned potential PET-OMat"}, "values": {"host_band_gap_eV": 0.72, "stable_charges": [0, -1, -2], "further_charges_may_be_stable": true, "transition_levels": [{"charges": "0/-1", "above_valence_band_eV": 0.05, "below_conduction_band_eV": 0.68, "kind": "shallow acceptor"}, {"charges": "-1/-2", "above_valence_band_eV": 0.2, "below_conduction_band_eV": 0.52, "kind": "shallow acceptor"}], "formation_energy_with_fermi_level_at_valence_band_top_eV": {"0": 1.68, "-1": 1.73, "-2": 1.93}, "formation_energy_with_fermi_level_in_mid_gap_eV": 1.21, "growth_for_these_energies": {"favours_the_defect": "most", "chemical_potentials_from_elements_at_0_K_eV": {"Ag": 0.0, "In": -0.64}, "in_equilibrium_with": ["the phases into which the crystal would decompose, in its place", "elemental Ag", "solid InP from the Materials Project", "solid AgP₂ from the Materials Project"]}, "opposite_growth": {"chemical_potentials_from_elements_at_0_K_eV": {"Ag": 0.0, "In": -0.45}, "in_equilibrium_with": ["the phases into which the crystal would decompose, in its place", "solid AgInTe₂ from the Materials Project", "solid InTe (structure by analogy)"], "adds_to_formation_energy_eV": 0.19}}, "ground_state": {"method": "r²SCAN+rVV10", "program": "our DFT code", "energy_above_hull_meV_per_atom": 25, "magnetic_order": "none"}, "notes_on_the_results": {"notes": ["Aligned by the mean electrostatic potential, HSE06's valence-band top lies 0.27 eV below r²SCAN+rVV10's, and its conduction-band bottom 0.14 eV above r²SCAN+rVV10's, whose gap is 0.32 eV with the supercell's settings. These values leave out spin–orbit coupling, which narrows the ground state's gap by 0.12 eV. Unless it is said below, a deep level stays put while those edges move, so its depth changes by that edge's shift.", "The level (0/−1) is shallow: no deeper state of its hole was found by a search that began in PBEsol, and a hydrogen-like model with a calculated band mass of 0.47 free-electron masses binds it by roughly 0.049 eV. The level (−1/−2) is shallow: no deeper state of its hole was found by a search that began in PBEsol, and a hydrogen-like model with a calculated band mass of 0.47 free-electron masses binds it by roughly 0.2 eV.", "At a charge of −2, it has 4 P at 2.50 Å, where In had 4 P at 2.58 Å.", "These energies put the crystal 25 meV per atom above its competing phases of other formulas, which is within the functional's error, so it is taken as level with them, which narrows the chemical potentials' range or fixes them.", "Where Ag has a partly filled d or f shell, its levels are less sure, since r²SCAN misplaces such a shell. No run was made at a positive charge, since the search stops where PBEsol shows no level of the defect's own for more holes, so such a state isn't ruled out."]}, "run_times": {"this_property": ["Our DFT code, r²SCAN single point, 2 runs (8 atoms): 6 s (36 k-points) and 9 s (144 k-points) on 4 vCPUs (AMD EPYC 9R45).", "Our DFT code, r²SCAN single point with band energies, 4 runs (8 atoms): from 10 s (100 k-points, bands at 3 k-points) to 29 s (100 k-points, bands at 78 k-points) on 4 vCPUs (Intel Xeon), summing to 65 s.", "Our DFT code, HSE06 single point with band energies (8 atoms, 147 k-points, bands at 4 k-points): 2.3 min on 16 vCPUs (AMD EPYC).", "Our DFT code, HSE06 single point (8 atoms, 147 k-points): 84 s on 16 vCPUs (Intel Xeon).", "Our DFT code, r²SCAN DFPT permittivity and Born charges with their ground state (8 atoms, 36 k-points): 3.2 min on 4 vCPUs (Intel Xeon 6975P-C).", "Our DFT code, r²SCAN DFPT Γ-point phonons with their ground state (8 atoms, 36 k-points): 26 min on 4 vCPUs (Intel Xeon Platinum 8375C).", "pydefect, finite-size charge corrections, 16 runs: 2 s each on 4 vCPUs, summing to 32 s.", "Its runs, timed or not, include those on the perfect crystal, and any on an element, but not those behind its hull of competing phases."]}}